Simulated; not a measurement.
{"material": "amorphous Ti₀.₆B₀.₄O₁.₃₁N₀.₃₃ on GaN", "family": "amorphous insulators on GaN and silicon carbide", "design": {"channel": "GaN", "host": "Ti", "guest": "B", "share": 0.4, "nitrogen": 0.2}, "what": "one periodic stack of amorphous Ti₀.₆B₀.₄O₁.₃₁N₀.₃₃ and GaN(0001), with two interfaces", "formula": "Ga120Ti28B19H18N137O68", "method": "Quenched from the melt with the learned potential PET-MAD, and partly relaxed in r²SCAN with the channel's inner planes held. The barriers use this stack's line-up, HSE06 edges for the channel, and dielectric-dependent PBE0 edges for the vibrating glass. The channel is two mirrored halves, whose backs are capped with hydrogen and face each other across a gap.", "check_against_measurements": {"summary": "Barriers for holes were compared with 18 photoemission values from three groups, mostly of simple oxides on GaN. A change of insulator within one group's values was 0.63 eV off, against 1.03 eV for predicting no change, but among the metal oxides alone it was hardly better than predicting no change. Barriers for electrons failed the same check (1.6 eV off, no better than no change), and oxynitrides, the interface's own dipole and the other properties are unchecked.", "properties": {"barrier for holes": {"bar": "missed, with an error in a change of 0.63 eV, where 0.5 was allowed and predicting no change gives 1.03", "least_change_taken_as_resolved": "0.65 eV"}}, "failed": {"barrier for electrons": "an error in a change of 1.63 eV, against a bar of 0.50 and 1.60 for predicting no change"}}, "known_limit": "Against 12 measured cases on GaN and SiC, ten of this method's conduction edges were within about 0.8 eV, as often high as low. MgO's was about 3 eV too low, and that of an oxide of Al and Ti 1.5 eV too high. So a change in the barrier for electrons between insulators was no better than predicting none.", "caveats": ["By our own rule, a cell is partly crystallised if its cations' strongest Bragg peak is over half a perfect crystal's. Glassy ones have 0.15 to 0.4 of it, and some lie between.", "The hybrid's gaps of these glasses can miss those of real films by about 2 eV either way. Silica's is 9.9 eV against a measured 8.9 (Afanas'ev and Stesmans, 2000), and MgO's barriers on GaN are 2.3 eV for holes and 0.1 for electrons, against a measured 1.2 and 2.8 (Supardan and colleagues, 2019)."], "against_photoemission": "This very pair wasn't compared. In the check's TiO₂ on GaN, the insulator's conduction edge over the channel's valence edge is 0.53 eV above one group's measured value, and the barrier for holes is 0.34 eV above one group's measured value. Nitrogen moves the valence edge, and this design may miss by another amount.", "quench_ps": 13.8, "partly_crystallised": false, "strongest_bragg_peak_of_the_cations": 0.161, "barriers_ev": {"electrons": 0.848, "holes": 0.327}, "r2scan_gap_at_one_k_point_ev": 1.942, "largest_force_left_ev_angstrom": 0.055, "structure_from_learned_potential": {"lattice_angstrom": [[9.567, 5.524, 0.0], [-9.567, 5.524, 0.0], [0.0, 0.0, 46.979]], "sites_fractional": [["Ga", 0.9923, 0.5014, 0.5996], ["Ga", 0.1636, 0.836, 0.5982], ["Ga", 0.9953, 0.0012, 0.5942], ["Ga", 0.164, 0.333, 0.5952], ["Ga", 0.3339, 0.6658, 0.5973], ["Ga", 0.3311, 0.1673, 0.597], ["Ga", 0.497, 0.5045, 0.5966], ["Ga", 0.6651, 0.8376, 0.595], ["Ga", 0.5034, 0.0021, 0.5976], ["Ga", 0.6535, 0.3324, 0.5978], ["Ga", 0.8272, 0.6671, 0.5987], ["Ga", 0.8331, 0.1705, 0.5937], ["N", 0.1638, 0.6675, 0.5861], ["N", 0.3331, 0.9999, 0.585], ["N", 0.1652, 0.1654, 0.5829], ["N", 0.3302, 0.4996, 0.5826], ["N", 0.4963, 0.8336, 0.5831], ["N", 0.4914, 0.3356, 0.5829], ["N", 0.6643, 0.6686, 0.5833], ["N", 0.8318, 0.0025, 0.5811], ["N", 0.6643, 0.1728, 0.5831], ["N", 0.8249, 0.4987, 0.585], ["N", 0.9962, 0.8315, 0.5835], ["N", 0.0005, 0.3416, 0.5835], ["Ga", 0.1661, 0.6665, 0.543], ["Ga", 0.3334, 0.9997, 0.5425], ["Ga", 0.1672, 0.1666, 0.5414], ["Ga", 0.3336, 0.5003, 0.5415], ["Ga", 0.4993, 0.8333, 0.5417], ["Ga", 0.499, 0.3338, 0.5417], ["Ga", 0.6668, 0.6667, 0.5419], ["Ga", 0.8332, 1.0, 0.5405], ["Ga", 0.6657, 0.1677, 0.5417], ["Ga", 0.8321, 0.4996, 0.5428], ["Ga", 0.9994, 0.8322, 0.542], ["Ga", 0.0005, 0.3355, 0.5418], ["N", 0.0, 0.5, 0.5283], ["N", 0.1667, 0.8333, 0.5283], ["N", 0.0, 0.0, 0.5283], ["N", 0.1667, 0.3333, 0.5283], ["N", 0.3333, 0.6667, 0.5283], ["N", 0.3333, 0.1667, 0.5283], ["N", 0.5, 0.5, 0.5283], ["N", 0.6667, 0.8333, 0.5283], ["N", 0.5, 0.0, 0.5283], ["N", 0.6667, 0.3333, 0.5283], ["N", 0.8333, 0.6667, 0.5283], ["N", 0.8333, 0.1667, 0.5283], ["Ga", 0.0, 0.5, 0.4867], ["Ga", 0.1667, 0.8333, 0.4867], ["Ga", 0.0, 0.0, 0.4867], ["Ga", 0.1667, 0.3333, 0.4867], ["Ga", 0.3333, 0.6667, 0.4867], ["Ga", 0.3333, 0.1667, 0.4867], ["Ga", 0.5, 0.5, 0.4867], ["Ga", 0.6667, 0.8333, 0.4867], ["Ga", 0.5, 0.0, 0.4867], ["Ga", 0.6667, 0.3333, 0.4867], ["Ga", 0.8333, 0.6667, 0.4867], ["Ga", 0.8333, 0.1667, 0.4867], ["N", 0.1667, 0.6667, 0.473], ["N", 0.3333, 1.0, 0.473], ["N", 0.1667, 0.1667, 0.473], ["N", 0.3333, 0.5, 0.473], ["N", 0.5, 0.8333, 0.473], ["N", 0.5, 0.3333, 0.473], ["N", 0.6667, 0.6667, 0.473], ["N", 0.8333, 1.0, 0.473], ["N", 0.6667, 0.1667, 0.473], ["N", 0.8333, 0.5, 0.473], ["N", 0.0, 0.8333, 0.473], ["N", 1.0, 0.3333, 0.473], ["Ga", 0.1667, 0.6667, 0.4314], ["Ga", 0.3333, 1.0, 0.4314], ["Ga", 0.1667, 0.1667, 0.4314], ["Ga", 0.3333, 0.5, 0.4314], ["Ga", 0.5, 0.8333, 0.4314], ["Ga", 0.5, 0.3333, 0.4314], ["Ga", 0.6667, 0.6667, 0.4314], ["Ga", 0.8333, 1.0, 0.4314], ["Ga", 0.6667, 0.1667, 0.4314], ["Ga", 0.8333, 0.5, 0.4314], ["Ga", 0.0, 0.8333, 0.4314], ["Ga", 1.0, 0.3333, 0.4314], ["N", 0.0, 0.5, 0.4178], ["N", 0.1667, 0.8333, 0.4178], ["N", 0.0, 0.0, 0.4178], ["N", 0.1667, 0.3333, 0.4178], ["N", 0.3333, 0.6667, 0.4178], ["N", 0.3333, 0.1667, 0.4178], ["N", 0.5, 0.5, 0.4178], ["N", 0.6667, 0.8333, 0.4178], ["N", 0.5, 0.0, 0.4178], ["N", 0.6667, 0.3333, 0.4178], ["N", 0.8333, 0.6667, 0.4178], ["N", 0.8333, 0.1667, 0.4178], ["Ga", 0.0, 0.5, 0.3761], ["Ga", 0.1667, 0.8333, 0.3761], ["Ga", 0.0, 0.0, 0.3761], ["Ga", 0.1667, 0.3333, 0.3761], ["Ga", 0.3333, 0.6667, 0.3761], ["Ga", 0.3333, 0.1667, 0.3761], ["Ga", 0.5, 0.5, 0.3761], ["Ga", 0.6667, 0.8333, 0.3761], ["Ga", 0.5, 0.0, 0.3761], ["Ga", 0.6667, 0.3333, 0.3761], ["Ga", 0.8333, 0.6667, 0.3761], ["Ga", 0.8333, 0.1667, 0.3761], ["N", 0.1667, 0.6667, 0.3625], ["N", 0.3333, 1.0, 0.3625], ["N", 0.1667, 0.1667, 0.3625], ["N", 0.3333, 0.5, 0.3625], ["N", 0.5, 0.8333, 0.3625], ["N", 0.5, 0.3333, 0.3625], ["N", 0.6667, 0.6667, 0.3625], ["N", 0.8333, 1.0, 0.3625], ["N", 0.6667, 0.1667, 0.3625], ["N", 0.8333, 0.5, 0.3625], ["N", 0.0, 0.8333, 0.3625], ["N", 1.0, 0.3333, 0.3625], ["H", 0.3333, 1.0, 0.3408], ["H", 0.1667, 0.1667, 0.3408], ["H", 0.3333, 0.5, 0.3408], ["H", 0.5, 0.8333, 0.3408], ["H", 0.6667, 0.6667, 0.3408], ["H", 0.6667, 0.1667, 0.3408], ["H", 0.8333, 0.5, 0.3408], ["H", 0.0, 0.8333, 0.3408], ["H", 1.0, 0.3333, 0.3408], ["Ga", 0.0009, 0.5018, 0.9998], ["Ga", 0.1712, 0.8271, 0.0033], ["Ga", 0.9999, 0.0009, 0.9957], ["Ga", 0.1625, 0.3308, 0.9995], ["Ga", 0.3378, 0.6671, 0.9986], ["Ga", 0.3329, 0.1582, 0.0018], ["Ga", 0.4986, 0.4968, 0.0011], ["Ga", 0.6689, 0.8383, 0.9998], ["Ga", 0.5015, 0.9995, 0.0014], ["Ga", 0.668, 0.3334, 0.0022], ["Ga", 0.8238, 0.6655, 0.9973], ["Ga", 0.835, 0.1705, 0.9997], ["N", 0.1701, 0.6619, 0.0149], ["N", 0.3356, 0.9969, 0.0162], ["N", 0.1663, 0.162, 0.0123], ["N", 0.3305, 0.4963, 0.0126], ["N", 0.5006, 0.8325, 0.0136], ["N", 0.4967, 0.329, 0.0141], ["N", 0.6637, 0.6686, 0.0139], ["N", 0.839, 0.0023, 0.0132], ["N", 0.6694, 0.1674, 0.0148], ["N", 0.8333, 0.5053, 0.0126], ["N", 0.9986, 0.8319, 0.0099], ["N", 0.9993, 0.3357, 0.0141], ["Ga", 0.1675, 0.6653, 0.0557], ["Ga", 0.3344, 0.0001, 0.0566], ["Ga", 0.1658, 0.1655, 0.0546], ["Ga", 0.3325, 0.4996, 0.0547], ["Ga", 0.4999, 0.8327, 0.0552], ["Ga", 0.4994, 0.3327, 0.0557], ["Ga", 0.6667, 0.6674, 0.0552], ["Ga", 0.8346, 0.0005, 0.0547], ["Ga", 0.6677, 0.1665, 0.0558], ["Ga", 0.8341, 0.5017, 0.0548], ["Ga", 0.9988, 0.8336, 0.0541], ["Ga", 0.9997, 0.3337, 0.0552], ["N", 0.0, 0.5, 0.0689], ["N", 0.1667, 0.8333, 0.0689], ["N", 0.0, 0.0, 0.0689], ["N", 0.1667, 0.3333, 0.0689], ["N", 0.3333, 0.6667, 0.0689], ["N", 0.3333, 0.1667, 0.0689], ["N", 0.5, 0.5, 0.0689], ["N", 0.6667, 0.8333, 0.0689], ["N", 0.5, 0.0, 0.0689], ["N", 0.6667, 0.3333, 0.0689], ["N", 0.8333, 0.6667, 0.0689], ["N", 0.8333, 0.1667, 0.0689], ["Ga", 0.0, 0.5, 0.1106], ["Ga", 0.1667, 0.8333, 0.1106], ["Ga", 0.0, 0.0, 0.1106], ["Ga", 0.1667, 0.3333, 0.1106], ["Ga", 0.3333, 0.6667, 0.1106], ["Ga", 0.3333, 0.1667, 0.1106], ["Ga", 0.5, 0.5, 0.1106], ["Ga", 0.6667, 0.8333, 0.1106], ["Ga", 0.5, 0.0, 0.1106], ["Ga", 0.6667, 0.3333, 0.1106], ["Ga", 0.8333, 0.6667, 0.1106], ["Ga", 0.8333, 0.1667, 0.1106], ["N", 0.1667, 0.6667, 0.1242], ["N", 0.3333, 1.0, 0.1242], ["N", 0.1667, 0.1667, 0.1242], ["N", 0.3333, 0.5, 0.1242], ["N", 0.5, 0.8333, 0.1242], ["N", 0.5, 0.3333, 0.1242], ["N", 0.6667, 0.6667, 0.1242], ["N", 0.8333, 1.0, 0.1242], ["N", 0.6667, 0.1667, 0.1242], ["N", 0.8333, 0.5, 0.1242], ["N", 0.0, 0.8333, 0.1242], ["N", 1.0, 0.3333, 0.1242], ["Ga", 0.1667, 0.6667, 0.1659], ["Ga", 0.3333, 1.0, 0.1659], ["Ga", 0.1667, 0.1667, 0.1659], ["Ga", 0.3333, 0.5, 0.1659], ["Ga", 0.5, 0.8333, 0.1659], ["Ga", 0.5, 0.3333, 0.1659], ["Ga", 0.6667, 0.6667, 0.1659], ["Ga", 0.8333, 1.0, 0.1659], ["Ga", 0.6667, 0.1667, 0.1659], ["Ga", 0.8333, 0.5, 0.1659], ["Ga", 0.0, 0.8333, 0.1659], ["Ga", 1.0, 0.3333, 0.1659], ["N", 0.0, 0.5, 0.1795], ["N", 0.1667, 0.8333, 0.1795], ["N", 0.0, 0.0, 0.1795], ["N", 0.1667, 0.3333, 0.1795], ["N", 0.3333, 0.6667, 0.1795], ["N", 0.3333, 0.1667, 0.1795], ["N", 0.5, 0.5, 0.1795], ["N", 0.6667, 0.8333, 0.1795], ["N", 0.5, 0.0, 0.1795], ["N", 0.6667, 0.3333, 0.1795], ["N", 0.8333, 0.6667, 0.1795], ["N", 0.8333, 0.1667, 0.1795], ["Ga", 0.0, 0.5, 0.2211], ["Ga", 0.1667, 0.8333, 0.2211], ["Ga", 0.0, 0.0, 0.2211], ["Ga", 0.1667, 0.3333, 0.2211], ["Ga", 0.3333, 0.6667, 0.2211], ["Ga", 0.3333, 0.1667, 0.2211], ["Ga", 0.5, 0.5, 0.2211], ["Ga", 0.6667, 0.8333, 0.2211], ["Ga", 0.5, 0.0, 0.2211], ["Ga", 0.6667, 0.3333, 0.2211], ["Ga", 0.8333, 0.6667, 0.2211], ["Ga", 0.8333, 0.1667, 0.2211], ["N", 0.1667, 0.6667, 0.2348], ["N", 0.3333, 1.0, 0.2348], ["N", 0.1667, 0.1667, 0.2348], ["N", 0.3333, 0.5, 0.2348], ["N", 0.5, 0.8333, 0.2348], ["N", 0.5, 0.3333, 0.2348], ["N", 0.6667, 0.6667, 0.2348], ["N", 0.8333, 1.0, 0.2348], ["N", 0.6667, 0.1667, 0.2348], ["N", 0.8333, 0.5, 0.2348], ["N", 0.0, 0.8333, 0.2348], ["N", 1.0, 0.3333, 0.2348], ["H", 0.3333, 1.0, 0.2565], ["H", 0.1667, 0.1667, 0.2565], ["H", 0.3333, 0.5, 0.2565], ["H", 0.5, 0.8333, 0.2565], ["H", 0.6667, 0.6667, 0.2565], ["H", 0.6667, 0.1667, 0.2565], ["H", 0.8333, 0.5, 0.2565], ["H", 0.0, 0.8333, 0.2565], ["H", 1.0, 0.3333, 0.2565], ["Ti", 0.4336, 0.5125, 0.7416], ["Ti", 0.556, 0.3522, 0.8364], ["B", 0.4585, 0.0773, 0.8048], ["N", 0.2833, 0.535, 0.8213], ["N", 0.4813, 0.3051, 0.6798], ["O", 0.9314, 0.1839, 0.7198], ["O", 0.5416, 0.4944, 0.7097], ["O", 0.8561, 0.7951, 0.8977], ["O", 0.3921, 0.4589, 0.886], ["O", 0.6524, 0.3237, 0.9633], ["N", 0.1386, 0.9338, 0.9325], ["N", 0.991, 0.8649, 0.6795], ["N", 0.2657, 0.4769, 0.761], ["B", 0.9916, 0.1707, 0.9555], ["B", 0.5462, 0.0124, 0.705], ["B", 0.0982, 0.0417, 0.9311], ["Ti", 0.3289, 0.4231, 0.7993], ["O", 0.7763, 0.7327, 0.7758], ["O", 0.9966, 0.9985, 0.6342], ["O", 0.5126, 0.5005, 0.9621], ["Ti", 0.4328, 0.5988, 0.8532], ["O", 0.5553, 0.0152, 0.6349], ["Ti", 0.648, 0.8169, 0.7094], ["O", 0.4424, 0.7652, 0.8295], ["Ti", 0.6953, 0.0379, 0.9413], ["O", 0.1866, 0.7279, 0.9078], ["O", 0.9665, 0.7502, 0.7445], ["O", 0.3357, 0.1575, 0.6383], ["Ti", 0.0477, 0.1382, 0.7759], ["O", 0.679, 0.2427, 0.853], ["N", 0.7557, 0.2893, 0.7726], ["O", 0.7518, 0.9663, 0.9114], ["N", 0.6975, 0.5095, 0.8578], ["O", 0.3202, 0.981, 0.8096], ["B", 0.2372, 0.953, 0.9541], ["Ti", 0.9062, 0.4145, 0.6737], ["Ti", 0.1769, 0.3355, 0.6701], ["O", 0.1743, 0.3144, 0.6337], ["O", 0.6022, 0.6635, 0.925], ["O", 0.5852, 0.3285, 0.6353], ["O", 0.3432, 0.4998, 0.6745], ["Ti", 0.9881, 0.7096, 0.6595], ["N", 0.1833, 0.1196, 0.9054], ["O", 0.2046, 0.4992, 0.9207], ["O", 0.0436, 0.3775, 0.6787], ["O", 0.8379, 0.3774, 0.7172], ["Ti", 0.622, 0.5143, 0.6705], ["O", 0.716, 0.4707, 0.8079], ["O", 0.6994, 0.8717, 0.6335], ["O", 0.8117, 0.9833, 0.6804], ["O", 0.6256, 0.7256, 0.8532], ["B", 0.8477, 0.2708, 0.791], ["Ti", 0.9505, 0.0369, 0.7117], ["O", 0.8514, 0.162, 0.6319], ["N", 0.3909, 0.6902, 0.8845], ["O", 0.7614, 0.0823, 0.8434], ["N", 0.8215, 0.679, 0.6396], ["O", 0.2506, 0.7371, 0.8028], ["O", 0.3552, 0.6422, 0.6353], ["O", 0.3313, 0.3054, 0.7232], ["O", 0.4984, 0.9697, 0.8657], ["O", 0.8623, 0.2978, 0.8195], ["Ti", 0.178, 0.6295, 0.9407], ["O", 0.4517, 0.4425, 0.8299], ["O", 0.9404, 0.9671, 0.7899], ["N", 0.5518, 0.3, 0.7324], ["O", 0.541, 0.0309, 0.9626], ["O", 0.7784, 0.5402, 0.7532], ["O", 0.7005, 0.8735, 0.7996], ["Ti", 0.5297, 0.1855, 0.9434], ["Ti", 0.7103, 0.055, 0.6539], ["Ti", 0.1287, 0.0115, 0.6591], ["O", 0.7478, 0.2296, 0.6731], ["O", 0.2193, 0.8136, 0.8474], ["Ti", 0.6351, 0.362, 0.7699], ["O", 0.1171, 0.2837, 0.9619], ["Ti", 0.3579, 0.274, 0.8913], ["O", 0.3359, 0.0945, 0.9627], ["O", 0.3451, 0.6707, 0.9588], ["N", 0.081, 0.5544, 0.7483], ["N", 0.858, 0.166, 0.9592], ["O", 0.3326, 0.9975, 0.8979], ["N", 0.4289, 0.217, 0.8618], ["O", 0.552, 0.9019, 0.6939], ["O", 0.8015, 0.9023, 0.7319], ["O", 0.9624, 0.5169, 0.6392], ["O", 0.8635, 0.7052, 0.8306], ["B", 0.2243, 0.0116, 0.9081], ["O", 0.5203, 0.7, 0.7345], ["B", 0.7714, 0.5634, 0.8299], ["Ti", 0.7902, 0.8457, 0.9283], ["O", 0.5543, 0.0305, 0.805], ["B", 0.2014, 0.1876, 0.718], ["B", 0.6249, 0.606, 0.9494], ["O", 0.4892, 0.4619, 0.7728], ["Ti", 0.5313, 0.1319, 0.8797], ["N", 0.1064, 0.1082, 0.7399], ["B", 0.7681, 0.2088, 0.8394], ["B", 0.4683, 0.3422, 0.7112], ["Ti", 0.3882, 0.5822, 0.9143], ["B", 0.8425, 0.6837, 0.7589], ["O", 0.1913, 0.2406, 0.7991], ["O", 0.4971, 0.5291, 0.6371], ["O", 0.4759, 0.0693, 0.6931], ["O", 0.1418, 0.8478, 0.6385], ["Ti", 0.9542, 0.5832, 0.7304], ["O", 0.9228, 0.218, 0.7759], ["O", 0.6737, 0.7083, 0.6818], ["Ti", 0.3116, 0.8168, 0.8801], ["N", 0.9917, 0.0358, 0.9501], ["Ti", 0.819, 0.841, 0.6559], ["Ti", 0.6197, 0.2617, 0.6992], ["Ti", 0.618, 0.9324, 0.8253], ["B", 0.8061, 0.8565, 0.7882], ["B", 0.3977, 0.5624, 0.6484], ["O", 0.0243, 0.5416, 0.9618], ["O", 0.5028, 0.2179, 0.8008], ["B", 0.4623, 0.2547, 0.6506], ["O", 0.6836, 0.8784, 0.9611], ["N", 0.1516, 0.1571, 0.6879], ["Ti", 0.8143, 0.2286, 0.7391], ["O", 0.7643, 0.6772, 0.9589], ["O", 0.2353, 0.8404, 0.9658], ["O", 0.6432, 0.0947, 0.726], ["O", 0.4823, 0.2764, 0.9162], ["O", 0.6256, 0.1415, 0.915], ["B", 0.2623, 0.8463, 0.8197], ["Ti", 0.77, 0.7008, 0.8645], ["B", 0.1735, 0.518, 0.755], ["O", 0.009, 0.6125, 0.6912], ["O", 0.7482, 0.4695, 0.6806], ["B", 0.3171, 0.675, 0.8158]]}, "structure_after_r2scan": {"lattice_angstrom": [[9.567, 5.524, 0.0], [-9.567, 5.524, 0.0], [0.0, 0.0, 46.979]], "sites_fractional": [["Ga", 0.9955, 0.5007, 0.5998], ["Ga", 0.167, 0.8361, 0.5984], ["Ga", 0.9986, 0.0012, 0.5948], ["Ga", 0.1671, 0.3329, 0.5958], ["Ga", 0.3371, 0.6658, 0.5978], ["Ga", 0.3343, 0.1677, 0.5975], ["Ga", 0.5001, 0.5048, 0.5968], ["Ga", 0.6684, 0.8377, 0.5957], ["Ga", 0.5072, 0.0022, 0.5983], ["Ga", 0.657, 0.3328, 0.5981], ["Ga", 0.8312, 0.6678, 0.5989], ["Ga", 0.8358, 0.1701, 0.5944], ["N", 0.1668, 0.6674, 0.5861], ["N", 0.3368, 0.0007, 0.5852], ["N", 0.1683, 0.1656, 0.5831], ["N", 0.333, 0.4996, 0.5827], ["N", 0.4997, 0.834, 0.5833], ["N", 0.4946, 0.3359, 0.5831], ["N", 0.6674, 0.6691, 0.5835], ["N", 0.835, 0.0027, 0.5814], ["N", 0.6675, 0.1729, 0.5834], ["N", 0.8282, 0.4986, 0.5851], ["N", 0.9999, 0.8324, 0.5835], ["N", 0.0035, 0.3408, 0.5837], ["Ga", 0.1666, 0.6665, 0.5432], ["Ga", 0.334, 0.9998, 0.5427], ["Ga", 0.1674, 0.1667, 0.5417], ["Ga", 0.3338, 0.5002, 0.5417], ["Ga", 0.4998, 0.8335, 0.542], ["Ga", 0.4992, 0.3338, 0.5419], ["Ga", 0.6672, 0.6669, 0.5421], ["Ga", 0.8335, 0.0, 0.5408], ["Ga", 0.6662, 0.1677, 0.542], ["Ga", 0.8325, 0.4997, 0.5429], ["Ga", 0.9997, 0.8324, 0.5421], ["Ga", 0.0009, 0.3354, 0.542], ["N", 0.0, 0.5, 0.5283], ["N", 0.1667, 0.8333, 0.5283], ["N", 0.0, 0.0, 0.5283], ["N", 0.1667, 0.3333, 0.5283], ["N", 0.3333, 0.6667, 0.5283], ["N", 0.3333, 0.1667, 0.5283], ["N", 0.5, 0.5, 0.5283], ["N", 0.6667, 0.8333, 0.5283], ["N", 0.5, 0.0, 0.5283], ["N", 0.6667, 0.3333, 0.5283], ["N", 0.8333, 0.6667, 0.5283], ["N", 0.8333, 0.1667, 0.5283], ["Ga", 0.0, 0.5, 0.4867], ["Ga", 0.1667, 0.8333, 0.4867], ["Ga", 0.0, 0.0, 0.4867], ["Ga", 0.1667, 0.3333, 0.4867], ["Ga", 0.3333, 0.6667, 0.4867], ["Ga", 0.3333, 0.1667, 0.4867], ["Ga", 0.5, 0.5, 0.4867], ["Ga", 0.6667, 0.8333, 0.4867], ["Ga", 0.5, 0.0, 0.4867], ["Ga", 0.6667, 0.3333, 0.4867], ["Ga", 0.8333, 0.6667, 0.4867], ["Ga", 0.8333, 0.1667, 0.4867], ["N", 0.1667, 0.6667, 0.473], ["N", 0.3333, 1.0, 0.473], ["N", 0.1667, 0.1667, 0.473], ["N", 0.3333, 0.5, 0.473], ["N", 0.5, 0.8333, 0.473], ["N", 0.5, 0.3333, 0.473], ["N", 0.6667, 0.6667, 0.473], ["N", 0.8333, 1.0, 0.473], ["N", 0.6667, 0.1667, 0.473], ["N", 0.8333, 0.5, 0.473], ["N", 0.0, 0.8333, 0.473], ["N", 1.0, 0.3333, 0.473], ["Ga", 0.1667, 0.6667, 0.4314], ["Ga", 0.3333, 1.0, 0.4314], ["Ga", 0.1667, 0.1667, 0.4314], ["Ga", 0.3333, 0.5, 0.4314], ["Ga", 0.5, 0.8333, 0.4314], ["Ga", 0.5, 0.3333, 0.4314], ["Ga", 0.6667, 0.6667, 0.4314], ["Ga", 0.8333, 1.0, 0.4314], ["Ga", 0.6667, 0.1667, 0.4314], ["Ga", 0.8333, 0.5, 0.4314], ["Ga", 0.0, 0.8333, 0.4314], ["Ga", 1.0, 0.3333, 0.4314], ["N", 0.0, 0.5, 0.4178], ["N", 0.1667, 0.8333, 0.4178], ["N", 0.0, 0.0, 0.4178], ["N", 0.1667, 0.3333, 0.4178], ["N", 0.3333, 0.6667, 0.4178], ["N", 0.3333, 0.1667, 0.4178], ["N", 0.5, 0.5, 0.4178], ["N", 0.6667, 0.8333, 0.4178], ["N", 0.5, 0.0, 0.4178], ["N", 0.6667, 0.3333, 0.4178], ["N", 0.8333, 0.6667, 0.4178], ["N", 0.8333, 0.1667, 0.4178], ["Ga", 0.0, 0.5, 0.3761], ["Ga", 0.1667, 0.8333, 0.3761], ["Ga", 0.0, 0.0, 0.3761], ["Ga", 0.1667, 0.3333, 0.3761], ["Ga", 0.3333, 0.6667, 0.3761], ["Ga", 0.3333, 0.1667, 0.3761], ["Ga", 0.5, 0.5, 0.3761], ["Ga", 0.6667, 0.8333, 0.3761], ["Ga", 0.5, 0.0, 0.3761], ["Ga", 0.6667, 0.3333, 0.3761], ["Ga", 0.8333, 0.6667, 0.3761], ["Ga", 0.8333, 0.1667, 0.3761], ["N", 0.1667, 0.6667, 0.3625], ["N", 0.3333, 1.0, 0.3625], ["N", 0.1667, 0.1667, 0.3625], ["N", 0.3333, 0.5, 0.3625], ["N", 0.5, 0.8333, 0.3625], ["N", 0.5, 0.3333, 0.3625], ["N", 0.6667, 0.6667, 0.3625], ["N", 0.8333, 1.0, 0.3625], ["N", 0.6667, 0.1667, 0.3625], ["N", 0.8333, 0.5, 0.3625], ["N", 0.0, 0.8333, 0.3625], ["N", 1.0, 0.3333, 0.3625], ["H", 0.3333, 1.0, 0.3408], ["H", 0.1667, 0.1667, 0.3408], ["H", 0.3333, 0.5, 0.3408], ["H", 0.5, 0.8333, 0.3408], ["H", 0.6667, 0.6667, 0.3408], ["H", 0.6667, 0.1667, 0.3408], ["H", 0.8333, 0.5, 0.3408], ["H", 0.0, 0.8333, 0.3408], ["H", 1.0, 0.3333, 0.3408], ["Ga", 0.0004, 0.501, 0.9997], ["Ga", 0.1713, 0.8263, 0.0033], ["Ga", 0.9991, 0.0001, 0.9954], ["Ga", 0.1623, 0.3299, 0.9995], ["Ga", 0.3372, 0.6662, 0.998], ["Ga", 0.3324, 0.1572, 0.0017], ["Ga", 0.4983, 0.4962, 0.0011], ["Ga", 0.6688, 0.838, 1.0], ["Ga", 0.501, 0.9983, 0.0012], ["Ga", 0.6672, 0.3321, 0.0021], ["Ga", 0.8235, 0.6646, 0.9973], ["Ga", 0.8351, 0.1699, 0.9997], ["N", 0.1701, 0.6612, 0.0148], ["N", 0.3356, 0.9962, 0.0162], ["N", 0.166, 0.1612, 0.0124], ["N", 0.3304, 0.4961, 0.0126], ["N", 0.4998, 0.8313, 0.0135], ["N", 0.4963, 0.3281, 0.0141], ["N", 0.6637, 0.668, 0.014], ["N", 0.839, 0.002, 0.0133], ["N", 0.6691, 0.1664, 0.0147], ["N", 0.8327, 0.5041, 0.0127], ["N", 0.9985, 0.8313, 0.01], ["N", 0.9993, 0.3353, 0.0141], ["Ga", 0.1676, 0.6651, 0.0556], ["Ga", 0.3345, 0.0, 0.0566], ["Ga", 0.1657, 0.1654, 0.0545], ["Ga", 0.3323, 0.4997, 0.0546], ["Ga", 0.4996, 0.8325, 0.055], ["Ga", 0.4992, 0.3326, 0.0556], ["Ga", 0.6666, 0.6674, 0.0552], ["Ga", 0.8347, 0.0005, 0.0546], ["Ga", 0.6676, 0.1664, 0.0556], ["Ga", 0.834, 0.5016, 0.0548], ["Ga", 0.9986, 0.8337, 0.0539], ["Ga", 0.9996, 0.3336, 0.0551], ["N", 0.0, 0.5, 0.0689], ["N", 0.1667, 0.8333, 0.0689], ["N", 0.0, 0.0, 0.0689], ["N", 0.1667, 0.3333, 0.0689], ["N", 0.3333, 0.6667, 0.0689], ["N", 0.3333, 0.1667, 0.0689], ["N", 0.5, 0.5, 0.0689], ["N", 0.6667, 0.8333, 0.0689], ["N", 0.5, 0.0, 0.0689], ["N", 0.6667, 0.3333, 0.0689], ["N", 0.8333, 0.6667, 0.0689], ["N", 0.8333, 0.1667, 0.0689], ["Ga", 0.0, 0.5, 0.1106], ["Ga", 0.1667, 0.8333, 0.1106], ["Ga", 0.0, 0.0, 0.1106], ["Ga", 0.1667, 0.3333, 0.1106], ["Ga", 0.3333, 0.6667, 0.1106], ["Ga", 0.3333, 0.1667, 0.1106], ["Ga", 0.5, 0.5, 0.1106], ["Ga", 0.6667, 0.8333, 0.1106], ["Ga", 0.5, 0.0, 0.1106], ["Ga", 0.6667, 0.3333, 0.1106], ["Ga", 0.8333, 0.6667, 0.1106], ["Ga", 0.8333, 0.1667, 0.1106], ["N", 0.1667, 0.6667, 0.1242], ["N", 0.3333, 1.0, 0.1242], ["N", 0.1667, 0.1667, 0.1242], ["N", 0.3333, 0.5, 0.1242], ["N", 0.5, 0.8333, 0.1242], ["N", 0.5, 0.3333, 0.1242], ["N", 0.6667, 0.6667, 0.1242], ["N", 0.8333, 1.0, 0.1242], ["N", 0.6667, 0.1667, 0.1242], ["N", 0.8333, 0.5, 0.1242], ["N", 0.0, 0.8333, 0.1242], ["N", 1.0, 0.3333, 0.1242], ["Ga", 0.1667, 0.6667, 0.1659], ["Ga", 0.3333, 1.0, 0.1659], ["Ga", 0.1667, 0.1667, 0.1659], ["Ga", 0.3333, 0.5, 0.1659], ["Ga", 0.5, 0.8333, 0.1659], ["Ga", 0.5, 0.3333, 0.1659], ["Ga", 0.6667, 0.6667, 0.1659], ["Ga", 0.8333, 1.0, 0.1659], ["Ga", 0.6667, 0.1667, 0.1659], ["Ga", 0.8333, 0.5, 0.1659], ["Ga", 0.0, 0.8333, 0.1659], ["Ga", 1.0, 0.3333, 0.1659], ["N", 0.0, 0.5, 0.1795], ["N", 0.1667, 0.8333, 0.1795], ["N", 0.0, 0.0, 0.1795], ["N", 0.1667, 0.3333, 0.1795], ["N", 0.3333, 0.6667, 0.1795], ["N", 0.3333, 0.1667, 0.1795], ["N", 0.5, 0.5, 0.1795], ["N", 0.6667, 0.8333, 0.1795], ["N", 0.5, 0.0, 0.1795], ["N", 0.6667, 0.3333, 0.1795], ["N", 0.8333, 0.6667, 0.1795], ["N", 0.8333, 0.1667, 0.1795], ["Ga", 0.0, 0.5, 0.2211], ["Ga", 0.1667, 0.8333, 0.2211], ["Ga", 0.0, 0.0, 0.2211], ["Ga", 0.1667, 0.3333, 0.2211], ["Ga", 0.3333, 0.6667, 0.2211], ["Ga", 0.3333, 0.1667, 0.2211], ["Ga", 0.5, 0.5, 0.2211], ["Ga", 0.6667, 0.8333, 0.2211], ["Ga", 0.5, 0.0, 0.2211], ["Ga", 0.6667, 0.3333, 0.2211], ["Ga", 0.8333, 0.6667, 0.2211], ["Ga", 0.8333, 0.1667, 0.2211], ["N", 0.1667, 0.6667, 0.2348], ["N", 0.3333, 1.0, 0.2348], ["N", 0.1667, 0.1667, 0.2348], ["N", 0.3333, 0.5, 0.2348], ["N", 0.5, 0.8333, 0.2348], ["N", 0.5, 0.3333, 0.2348], ["N", 0.6667, 0.6667, 0.2348], ["N", 0.8333, 1.0, 0.2348], ["N", 0.6667, 0.1667, 0.2348], ["N", 0.8333, 0.5, 0.2348], ["N", 0.0, 0.8333, 0.2348], ["N", 1.0, 0.3333, 0.2348], ["H", 0.3333, 1.0, 0.2565], ["H", 0.1667, 0.1667, 0.2565], ["H", 0.3333, 0.5, 0.2565], ["H", 0.5, 0.8333, 0.2565], ["H", 0.6667, 0.6667, 0.2565], ["H", 0.6667, 0.1667, 0.2565], ["H", 0.8333, 0.5, 0.2565], ["H", 0.0, 0.8333, 0.2565], ["H", 1.0, 0.3333, 0.2565], ["Ti", 0.4432, 0.5117, 0.7418], ["Ti", 0.5611, 0.3476, 0.8369], ["B", 0.4625, 0.0762, 0.8044], ["N", 0.2958, 0.5383, 0.8209], ["N", 0.4881, 0.3051, 0.68], ["O", 0.938, 0.1835, 0.7218], ["O", 0.5503, 0.4962, 0.7095], ["O", 0.8593, 0.7917, 0.899], ["O", 0.3901, 0.4565, 0.8869], ["O", 0.6498, 0.3217, 0.9633], ["N", 0.1367, 0.9311, 0.9331], ["N", 0.0007, 0.8609, 0.68], ["N", 0.2746, 0.4739, 0.7609], ["B", 0.9908, 0.1703, 0.9555], ["B", 0.561, 0.0185, 0.7056], ["B", 0.0966, 0.0384, 0.9313], ["Ti", 0.3393, 0.4216, 0.7996], ["O", 0.7889, 0.7357, 0.7763], ["O", 0.0053, 0.9989, 0.6346], ["O", 0.5113, 0.4993, 0.9622], ["Ti", 0.4379, 0.5972, 0.8539], ["O", 0.5645, 0.0161, 0.6352], ["Ti", 0.6585, 0.8149, 0.7101], ["O", 0.4516, 0.7662, 0.8307], ["Ti", 0.6945, 0.0353, 0.9412], ["O", 0.1853, 0.7262, 0.9079], ["O", 0.9804, 0.7503, 0.7458], ["O", 0.3423, 0.1583, 0.6385], ["Ti", 0.0568, 0.1444, 0.7764], ["O", 0.6747, 0.2398, 0.853], ["N", 0.7649, 0.294, 0.7738], ["O", 0.7483, 0.9616, 0.9115], ["N", 0.7017, 0.5069, 0.8579], ["O", 0.3254, 0.9819, 0.8103], ["B", 0.2359, 0.9494, 0.9543], ["Ti", 0.9174, 0.4131, 0.6741], ["Ti", 0.188, 0.3356, 0.6708], ["O", 0.1825, 0.3164, 0.6341], ["O", 0.6027, 0.6606, 0.925], ["O", 0.5928, 0.3283, 0.6357], ["O", 0.3522, 0.502, 0.6747], ["Ti", 0.9966, 0.7082, 0.6598], ["N", 0.1813, 0.1162, 0.9056], ["O", 0.1992, 0.4957, 0.9204], ["O", 0.0544, 0.3763, 0.6803], ["O", 0.8444, 0.3793, 0.7175], ["Ti", 0.6301, 0.5134, 0.6705], ["O", 0.7187, 0.4706, 0.808], ["O", 0.706, 0.8705, 0.6339], ["O", 0.828, 0.9863, 0.68], ["O", 0.6296, 0.7192, 0.8552], ["B", 0.8566, 0.2756, 0.7925], ["Ti", 0.9611, 0.0416, 0.7124], ["O", 0.8588, 0.163, 0.6323], ["N", 0.3915, 0.6885, 0.8852], ["O", 0.7577, 0.0793, 0.8443], ["N", 0.8306, 0.6786, 0.6396], ["O", 0.262, 0.7396, 0.8031], ["O", 0.3623, 0.6437, 0.6355], ["O", 0.3402, 0.3085, 0.7229], ["O", 0.4955, 0.9683, 0.8668], ["O", 0.8656, 0.2971, 0.8211], ["Ti", 0.1746, 0.6262, 0.9403], ["O", 0.4562, 0.4397, 0.8308], ["O", 0.9481, 0.9727, 0.7903], ["N", 0.5613, 0.3038, 0.7323], ["O", 0.5386, 0.027, 0.9625], ["O", 0.788, 0.5429, 0.7533], ["O", 0.7074, 0.873, 0.7992], ["Ti", 0.528, 0.1829, 0.9434], ["Ti", 0.7187, 0.054, 0.6546], ["Ti", 0.1359, 0.0097, 0.6596], ["O", 0.7594, 0.2293, 0.674], ["O", 0.2216, 0.8104, 0.8474], ["Ti", 0.6429, 0.3655, 0.7703], ["O", 0.1156, 0.2839, 0.9621], ["Ti", 0.3539, 0.2703, 0.8911], ["O", 0.3341, 0.0918, 0.9629], ["O", 0.3435, 0.6665, 0.9582], ["N", 0.0799, 0.5409, 0.7498], ["N", 0.857, 0.165, 0.9593], ["O", 0.3314, 0.9955, 0.8986], ["N", 0.4275, 0.2148, 0.8618], ["O", 0.5715, 0.9099, 0.6948], ["O", 0.8131, 0.8997, 0.7318], ["O", 0.971, 0.5126, 0.6393], ["O", 0.866, 0.7051, 0.8311], ["B", 0.2219, 0.0081, 0.9086], ["O", 0.5302, 0.6996, 0.735], ["B", 0.7745, 0.5633, 0.83], ["Ti", 0.7876, 0.8415, 0.9283], ["O", 0.557, 0.0273, 0.8038], ["B", 0.2108, 0.1885, 0.7184], ["B", 0.6247, 0.6035, 0.9494], ["O", 0.4975, 0.4603, 0.7733], ["Ti", 0.5288, 0.1304, 0.8806], ["N", 0.1172, 0.1131, 0.7406], ["B", 0.7664, 0.2064, 0.8401], ["B", 0.4767, 0.3437, 0.7109], ["Ti", 0.3841, 0.5795, 0.915], ["B", 0.8548, 0.6859, 0.7596], ["O", 0.198, 0.2402, 0.8003], ["O", 0.5035, 0.5295, 0.637], ["O", 0.4884, 0.0718, 0.6933], ["O", 0.1494, 0.8465, 0.6386], ["Ti", 0.9643, 0.5834, 0.7309], ["O", 0.9342, 0.2267, 0.7773], ["O", 0.6857, 0.7095, 0.682], ["Ti", 0.3127, 0.8154, 0.8802], ["N", 0.9919, 0.0354, 0.9506], ["Ti", 0.8267, 0.8398, 0.6561], ["Ti", 0.6315, 0.2649, 0.6998], ["Ti", 0.623, 0.9332, 0.824], ["B", 0.8161, 0.8596, 0.7883], ["B", 0.4047, 0.5633, 0.6485], ["O", 0.0216, 0.5382, 0.9617], ["O", 0.5082, 0.2171, 0.8004], ["B", 0.4692, 0.2548, 0.651], ["O", 0.6819, 0.8761, 0.9614], ["N", 0.1587, 0.1555, 0.6885], ["Ti", 0.8262, 0.2364, 0.7405], ["O", 0.7638, 0.6741, 0.9591], ["O", 0.2354, 0.8376, 0.966], ["O", 0.6536, 0.1029, 0.727], ["O", 0.4795, 0.271, 0.9158], ["O", 0.6247, 0.1389, 0.9155], ["B", 0.2686, 0.8465, 0.82], ["Ti", 0.7757, 0.6972, 0.8654], ["B", 0.178, 0.5106, 0.7556], ["O", 0.0174, 0.6107, 0.6917], ["O", 0.7573, 0.4705, 0.6807], ["B", 0.3282, 0.678, 0.816]]}, "definitions": "The barrier for holes is the channel's valence edge less the insulator's, and that for electrons is the insulator's conduction edge less the channel's. By our own rule, the glass's valence edge passes over one filled level for every 20 anions, which in oxides usually puts it 0.2 to 0.7 eV under the highest, and with nitrogen can put it further. Its conduction edge passes over up to as many empty levels that are spread over fewer than ten atoms.", "run_times": ["r²SCAN and HSE06 on the channel's crystal (4 atoms): 11 s on 16 vCPUs (Intel Xeon).", "melt, quench and vibrations of the glass with PET-MAD, 6 runs (119 atoms): 1,343 to 1,456 s each on 4 vCPUs (Intel Xeon).", "r²SCAN relaxation of the glass in the DFT code, 6 runs (119 atoms): 259 to 943 s each on 16 vCPUs (AMD EPYC, Intel Xeon).", "levels of the glass in the DFT code, once with HSE06 and twice with dielectric-dependent PBE0, 6 runs (119 atoms): 403 to 967 s each on 16 vCPUs (AMD EPYC, Intel Xeon).", "melt and quench of the insulator on the channel with PET-MAD, 10 runs (300 atoms): 793 to 1,787 s each on 16 vCPUs (AMD EPYC, Intel Xeon).", "r²SCAN relaxation of the stack in the DFT code, 10 runs (390 atoms): 435 to 872 s each on 16 vCPUs (AMD EPYC, Intel Xeon)."]}